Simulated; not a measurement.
{"material": "Hf₂Pd on AlGaAs₂(001)", "family": "metallic compounds on III–V and II–VI semiconductors", "design": {"semiconductor": "AlGaAs2", "face": "(001)", "contact": "Hf2Pd"}, "name": "Hf₂Pd on AlGaAs₂(001)", "semiconductor": "AlGaAs2", "semiconductor_face": "(001)", "contact": "Hf2Pd", "contact_structure": "relaxed from COD 1522586", "contact_space_group": "I4/mmm", "spin": "none, so any magnetic order is left out", "terminating_element": null, "segregated_element": null, "method": "Periodic cells of alternating semiconductor and contact, each with two interfaces and its own orientation of the contact, which takes the strain. The learned potential PET-MAD chose each cell's endings and arrangement. Our DFT code then relaxed all but the semiconductor's middle in r²SCAN (PAW, 480 eV). A barrier joins r²SCAN's Fermi level to the bulk's HSE06 band edges through the electrostatic potential in that middle, with spin–orbit coupling in the valence edge. It and the interface energy are means of the cell's two interfaces. The interface energy is against the bulk semiconductor and the strained contact, whose strain energy is the learned potential's, at the chemical potentials given, which are in the middle of any range that is left free, and against the pure element for any added atoms. That with no reservoir has each cell at the potentials that favour it least, of those that the two crystals allow with the difference between the two mixed elements held as given. A relaxation has settled once its forces are under 0.12 eV/Å and the next step promises under 0.03 eV, or once they are under 0.35 eV/Å and two steps have gained under 0.03 eV.", "check_against_measurements": {"summary": "This method failed its comparison with measurements on such contacts. Against 47 published barriers of cleanly laid contacts on III–V crystals, nearly all pure metals and two on an antimony-covered face, it was 0.30 eV off (root mean square), and 0.19 eV too low on average. The difference between two contacts on one crystal was 0.22 eV off, which is worse than the 0.17 eV of predicting none, though the difference between two semiconductors under one metal did beat that. These compounds, the ordered alloys and interface energies are unchecked. So these values are this method's, and aren't known to be a real contact's.", "properties": {}}, "notes": ["with one cell, the barrier is that of the arrangement found, and another search could give a different one", "arsenic's chemical potential is against its layers as r²SCAN relaxed them, which lie much further apart than in grey arsenic", "every interface is clean and at 0 K; the search lets the outer 3 to 4 Å of each crystal mix, which for a reactive metal can take up most or all of the contact, as that may be only 11 Å thick", "the search is short and can miss the lowest arrangement, and the barriers have no image lowering or band bending", "the k-mesh is shifted to leave out the zone's centre, so states at a band's very edge aren't sampled; a negative barrier means that the Fermi level lies in the band, and its size is rough", "VASP supplied the band edges' small steps from the k-mesh to the true extrema, and the spin–orbit shift", "the two mixed elements' chemical potentials differ as the energies of formation of AlAs and GaAs do, or as nearly as the contact allows", "AlGaAs₂ is an ordered crystal, which stands for the alloy with equal parts", "a parent compound's calculated gap is 0.2 to 0.4 eV too narrow, so this crystal's is probably narrower than the real alloy's"], "caution": "Some of these results are doubtful; see the notes after them.", "electron_barrier_eV": 0.82, "hole_barrier_eV": 0.92, "hse06_band_gap_eV": 1.74, "interface_energy_J_per_m2": 0.42, "interface_energy_with_no_reservoir_J_per_m2": 0.73, "values_are": "means over the cells", "cells_without_a_result": 0, "barrier_standard_error_eV": 0.23, "barrier_standard_error_is": "from the difference between a cell's two interfaces", "chemical_potentials_against_the_elements_eV": {"Al": -0.79, "Ga": -0.45, "As": -0.45, "Hf": -0.39, "Pd": -0.78}, "cells": [{"contact_face": "(001)", "contact_strains_percent": [-2.9, -2.9], "area_angstrom2": 80.6, "formula": "Al20As46Ga20Hf49Pd25", "electron_barrier_eV": 0.82, "hole_barrier_eV": 0.92, "interface_energy_J_per_m2": 0.42, "rough_electron_barriers_at_the_semiconductors_upper_and_lower_faces_from_the_field_in_its_middle_eV": [0.6, 1.05], "k_mesh": [4, 4, 1], "largest_force_eV_per_angstrom": 0.065, "relaxation_settled": true, "thickest_mixed_layer_angstrom": 0.8, "contact_atoms": 74, "contact_atoms_over_3.6_angstrom_from_the_semiconductors": 50, "structure_from_the_learned_potential": {"lattice_angstrom": [[4.015, 8.029, 0.0], [-8.029, 4.015, 0.0], [-1.124, -3.999, 41.461]], "species": ["Pd", "Pd", "Pd", "Pd", "Pd", "Pd", "Pd", "Pd", "Hf", "Hf", "Hf", "Hf", "Hf", "Hf", "Hf", "Hf", "As", "As", "As", "As", "As", "As", "Al", "Al", "Al", "Al", "Al", "As", "As", "As", "As", "As", "Ga", "Ga", "Ga", "Ga", "Ga", "As", "As", "As", "As", "As", "Al", "Al", "Al", "Al", "Al", "As", "As", "As", "As", "As", "Ga", "Ga", "Ga", "Ga", "Ga", "As", "As", "As", "As", "As", "Al", "Al", "Al", "Al", "Al", "As", "As", "As", "As", "As", "Ga", "Ga", "Ga", "Ga", "Ga", "As", "As", "As", "As", "As", "Al", "Al", "Al", "Al", "Al", "As", "As", "As", "As", "As", "Ga", "Ga", "Ga", "Ga", "Hf", "Ga", "Pd", "As", "As", "As", "As", "As", "Hf", "Hf", "Hf", "Hf", "Hf", "Hf", "Hf", "Hf", "Pd", "Pd", "Pd", "Pd", "Pd", "Pd", "Pd", "Pd", "Hf", "Hf", "Hf", "Hf", "Hf", "Hf", "Hf", "Hf", "Hf", "Hf", "Hf", "Hf", "Hf", "Hf", "Hf", "Hf", "Pd", "Pd", "Pd", "Pd", "Pd", "Pd", "Pd", "Pd", "Hf", "Hf", "Hf", "Hf", "Hf", "Hf", "Hf", "Hf", "Hf", "Hf", "Hf", "Hf", "Hf", "Hf", "Hf", "Hf"], "cartesian_positions_angstrom": [[-4.093, 5.026, -15.053], [2.21, 6.888, -15.047], [0.313, 2.727, -14.798], [-6.891, 3.838, -14.986], [-2.001, 8.946, -14.972], [-2.61, 1.724, -15.009], [-4.916, 7.929, -14.926], [-0.807, 6.135, -14.796], [-1.975, 3.965, -13.712], [0.089, 8.173, -13.226], [1.167, 5.009, -13.218], [-4.908, 2.959, -13.158], [-0.726, 0.706, -13.12], [-2.939, 6.931, -13.105], [-5.799, 5.85, -12.907], [-3.796, 9.819, -12.871], [-0.221, 3.029, -11.97], [1.864, 7.119, -11.581], [-3.369, 4.729, -11.55], [-6.722, 3.908, -11.306], [-5.176, 7.914, -11.312], [-1.709, 8.357, -11.248], [-2.896, 2.1, -11.126], [-2.173, 6.208, -9.912], [-6.1, 5.997, -9.799], [2.053, 5.674, -9.695], [-2.106, 10.169, -9.678], [-3.891, 2.078, -8.694], [-0.228, 2.04, -8.68], [-0.101, 5.914, -8.562], [-4.066, 6.076, -8.406], [-4.059, 10.042, -8.276], [0.05, 8.045, -7.232], [-3.946, 4.002, -7.111], [-0.045, 3.896, -7.117], [0.008, 0.17, -7.096], [-4.028, 8.016, -6.918], [-5.989, 4.012, -5.697], [1.941, 4.014, -5.635], [1.998, 8.044, -5.695], [-1.999, 4.005, -5.645], [-1.928, 8.031, -5.686], [-2.007, 10.037, -4.256], [-6.022, 6.022, -4.256], [2.007, 6.022, -4.256], [-2.007, 2.007, -4.256], [-2.007, 6.022, -4.256], [0.0, 10.037, -2.844], [-4.015, 6.022, -2.844], [-4.015, 10.037, -2.844], [0.0, 2.007, -2.844], [0.0, 6.022, -2.844], [-4.015, 4.015, -1.422], [-4.015, 8.029, -1.422], [0.0, 0.0, -1.422], [0.0, 4.015, -1.422], [0.0, 8.029, -1.422], [-6.022, 4.015, 0.0], [2.007, 4.015, 0.0], [2.007, 8.029, 0.0], [-2.007, 4.015, 0.0], [-2.007, 8.029, 0.0], [-2.007, 10.037, 1.411], [-6.022, 6.022, 1.411], [2.007, 6.022, 1.411], [-2.007, 2.007, 1.411], [-2.007, 6.022, 1.411], [0.0, 10.037, 2.822], [-4.015, 6.022, 2.822], [-4.015, 10.037, 2.822], [0.0, 2.007, 2.822], [0.0, 6.022, 2.822], [-4.015, 4.015, 4.245], [-4.015, 8.029, 4.245], [0.0, 0.0, 4.245], [0.0, 4.015, 4.245], [0.0, 8.029, 4.245], [-6.033, 4.058, 5.662], [1.964, 4.03, 5.695], [2.004, 8.023, 5.704], [-1.981, 3.971, 5.649], [-1.975, 7.983, 5.702], [-1.966, 10.063, 6.996], [-1.909, 2.006, 7.097], [-6.186, 6.052, 7.102], [-1.976, 5.917, 7.094], [1.94, 6.025, 7.128], [-4.096, 6.024, 8.32], [-3.986, 10.009, 8.351], [-3.928, 2.048, 8.494], [-0.014, 5.948, 8.656], [-0.07, 2.13, 8.797], [-3.342, 7.991, 9.504], [-0.903, 8.052, 9.505], [-4.217, 4.118, 9.77], [-3.95, 11.923, 9.804], [-2.146, 1.816, 10.954], [0.11, 4.994, 10.974], [0.784, 2.553, 11.359], [-2.49, 4.588, 11.433], [-6.022, 4.12, 11.451], [2.592, 7.23, 11.679], [-4.119, 7.846, 11.78], [-0.65, 8.819, 11.841], [-2.981, 9.994, 13.038], [-1.966, 6.795, 13.163], [1.978, 4.99, 13.195], [-3.998, 3.01, 13.292], [-5.044, 5.91, 13.342], [-0.888, 3.762, 13.373], [0.016, 0.886, 13.388], [1.05, 8.085, 13.717], [0.009, 5.893, 15.015], [-1.223, 8.955, 15.057], [-3.991, 7.909, 15.09], [-2.927, 4.962, 15.123], [3.154, 6.776, 15.101], [-6.038, 3.824, 15.129], [1.1, 2.94, 15.155], [-1.887, 2.042, 15.272], [0.034, 0.865, 16.913], [-2.991, 9.898, 16.951], [-4.002, 2.874, 16.856], [1.031, 7.907, 16.95], [2.045, 4.931, 16.896], [-4.967, 5.908, 16.866], [-1.953, 6.934, 16.901], [-0.941, 3.958, 16.95], [-1.982, 1.911, 18.983], [3.037, 6.912, 19.033], [-5.971, 3.909, 18.994], [-0.96, 8.931, 19.028], [0.05, 5.923, 19.043], [1.063, 2.903, 18.989], [-3.991, 7.902, 19.022], [-2.991, 4.909, 18.991], [-3.98, 2.914, 20.815], [1.018, 7.958, 20.826], [0.039, 0.925, 20.745], [-2.957, 9.921, 20.788], [-1.975, 6.91, 20.776], [-0.973, 3.905, 20.762], [2.041, 4.872, 20.859], [-4.981, 5.898, 20.832], [-1.97, 1.922, 22.579], [3.057, 6.939, 22.508], [-5.993, 3.909, 22.603], [-0.981, 8.923, 22.616], [0.016, 5.905, 22.585], [1.022, 2.874, 22.6], [-3.947, 7.887, 22.596], [-2.967, 4.908, 22.63], [-3.969, 2.879, 24.729], [1.075, 7.912, 24.6], [-0.03, 0.874, 24.729], [-3.041, 9.962, 24.668], [-1.923, 6.908, 24.775], [-0.957, 3.912, 24.708], [2.094, 4.919, 24.617], [-5.006, 5.896, 24.71]]}, "structure_relaxed_in_r2scan": {"lattice_angstrom": [[4.015, 8.029, 0.0], [-8.029, 4.015, 0.0], [-1.134, -4.032, 41.447]], "species": ["Pd", "Pd", "Pd", "Pd", "Pd", "Pd", "Pd", "Pd", "Hf", "Hf", "Hf", "Hf", "Hf", "Hf", "Hf", "Hf", "As", "As", "As", "As", "As", "As", "Al", "Al", "Al", "Al", "Al", "As", "As", "As", "As", "As", "Ga", "Ga", "Ga", "Ga", "Ga", "As", "As", "As", "As", "As", "Al", "Al", "Al", "Al", "Al", "As", "As", "As", "As", "As", "Ga", "Ga", "Ga", "Ga", "Ga", "As", "As", "As", "As", "As", "Al", "Al", "Al", "Al", "Al", "As", "As", "As", "As", "As", "Ga", "Ga", "Ga", "Ga", "Ga", "As", "As", "As", "As", "As", "Al", "Al", "Al", "Al", "Al", "As", "As", "As", "As", "As", "Ga", "Ga", "Ga", "Ga", "Hf", "Ga", "Pd", "As", "As", "As", "As", "As", "Hf", "Hf", "Hf", "Hf", "Hf", "Hf", "Hf", "Hf", "Pd", "Pd", "Pd", "Pd", "Pd", "Pd", "Pd", "Pd", "Hf", "Hf", "Hf", "Hf", "Hf", "Hf", "Hf", "Hf", "Hf", "Hf", "Hf", "Hf", "Hf", "Hf", "Hf", "Hf", "Pd", "Pd", "Pd", "Pd", "Pd", "Pd", "Pd", "Pd", "Hf", "Hf", "Hf", "Hf", "Hf", "Hf", "Hf", "Hf", "Hf", "Hf", "Hf", "Hf", "Hf", "Hf", "Hf", "Hf"], "cartesian_positions_angstrom": [[-3.973, 5.029, -15.06], [2.23, 6.932, -15.061], [0.346, 2.796, -14.899], [-6.861, 3.878, -14.988], [-1.916, 9.003, -14.958], [-2.76, 1.775, -15.034], [-4.843, 7.976, -14.992], [-0.838, 6.133, -14.772], [-1.889, 3.925, -13.619], [0.111, 8.136, -13.199], [1.2, 5.009, -13.266], [-4.921, 2.966, -13.133], [-0.679, 0.787, -13.115], [-2.976, 6.934, -13.105], [-5.812, 5.867, -12.934], [-3.777, 9.869, -12.91], [-0.192, 3.098, -11.78], [1.922, 7.107, -11.611], [-3.366, 4.721, -11.547], [-6.725, 3.931, -11.302], [-5.131, 7.923, -11.359], [-1.684, 8.358, -11.253], [-2.802, 2.123, -11.129], [-2.187, 6.209, -9.927], [-6.15, 6.038, -9.834], [2.059, 5.678, -9.712], [-2.102, 10.171, -9.685], [-3.88, 2.093, -8.718], [-0.226, 1.996, -8.615], [-0.102, 5.908, -8.578], [-4.099, 6.086, -8.415], [-4.057, 10.035, -8.28], [0.04, 8.049, -7.248], [-3.954, 4.012, -7.121], [-0.052, 3.897, -7.115], [0.008, 0.137, -7.05], [-4.032, 8.012, -6.924], [-5.98, 4.006, -5.678], [1.939, 4.018, -5.633], [1.978, 8.038, -5.687], [-2.006, 4.009, -5.645], [-1.932, 8.03, -5.686], [-2.007, 10.037, -4.256], [-6.022, 6.022, -4.256], [2.007, 6.022, -4.256], [-2.007, 2.007, -4.256], [-2.007, 6.022, -4.256], [0.0, 10.037, -2.844], [-4.015, 6.022, -2.844], [-4.015, 10.037, -2.844], [0.0, 2.007, -2.844], [0.0, 6.022, -2.844], [-4.015, 4.015, -1.422], [-4.015, 8.029, -1.422], [0.0, 0.0, -1.422], [0.0, 4.015, -1.422], [0.0, 8.029, -1.422], [-6.022, 4.015, 0.0], [2.007, 4.015, 0.0], [2.007, 8.029, 0.0], [-2.007, 4.015, 0.0], [-2.007, 8.029, 0.0], [-2.007, 10.037, 1.411], [-6.022, 6.022, 1.411], [2.007, 6.022, 1.411], [-2.007, 2.007, 1.411], [-2.007, 6.022, 1.411], [0.0, 10.037, 2.822], [-4.015, 6.022, 2.822], [-4.015, 10.037, 2.822], [0.0, 2.007, 2.822], [0.0, 6.022, 2.822], [-4.015, 4.015, 4.245], [-4.015, 8.029, 4.245], [0.0, 0.0, 4.245], [0.0, 4.015, 4.245], [0.0, 8.029, 4.245], [-6.034, 4.067, 5.641], [1.972, 4.031, 5.685], [2.001, 8.014, 5.684], [-1.983, 3.98, 5.642], [-1.981, 7.981, 5.701], [-1.976, 10.081, 6.989], [-1.901, 1.999, 7.074], [-6.18, 6.046, 7.1], [-1.965, 5.914, 7.116], [1.943, 6.024, 7.126], [-4.096, 5.994, 8.327], [-3.987, 10.033, 8.352], [-3.931, 2.082, 8.432], [0.007, 5.953, 8.671], [-0.062, 2.128, 8.737], [-3.322, 7.991, 9.466], [-0.864, 8.093, 9.47], [-4.201, 4.1, 9.826], [-3.954, 11.957, 9.811], [-2.126, 1.868, 10.976], [0.188, 4.917, 10.962], [0.767, 2.502, 11.335], [-2.458, 4.64, 11.459], [-6.034, 4.103, 11.497], [2.58, 7.235, 11.708], [-4.1, 7.867, 11.742], [-0.64, 8.83, 11.811], [-2.971, 9.994, 13.046], [-1.984, 6.885, 13.215], [2.024, 4.985, 13.213], [-4.031, 3.02, 13.263], [-5.014, 5.946, 13.322], [-0.891, 3.771, 13.36], [0.028, 0.87, 13.397], [1.0, 8.044, 13.706], [-0.006, 5.862, 15.036], [-1.18, 9.019, 15.101], [-3.964, 7.959, 15.138], [-2.971, 4.963, 15.12], [3.137, 6.838, 15.144], [-6.011, 3.871, 15.12], [1.085, 2.93, 15.138], [-1.861, 2.009, 15.247], [0.04, 0.904, 16.948], [-2.982, 9.945, 16.966], [-3.982, 2.902, 16.882], [1.041, 7.922, 16.946], [2.037, 4.938, 16.915], [-4.971, 5.922, 16.862], [-1.947, 6.948, 16.887], [-0.954, 3.946, 16.962], [-1.978, 1.921, 18.984], [3.042, 6.926, 19.003], [-5.96, 3.934, 18.97], [-0.964, 8.939, 18.993], [0.035, 5.933, 19.015], [1.072, 2.915, 18.974], [-3.982, 7.914, 18.966], [-2.989, 4.936, 18.949], [-3.971, 2.927, 20.811], [1.03, 7.94, 20.825], [0.054, 0.919, 20.756], [-2.969, 9.931, 20.755], [-1.98, 6.921, 20.79], [-0.968, 3.926, 20.745], [2.051, 4.906, 20.819], [-4.97, 5.929, 20.842], [-1.952, 1.926, 22.541], [3.072, 6.926, 22.537], [-5.982, 3.925, 22.63], [-0.981, 8.938, 22.598], [0.023, 5.91, 22.6], [1.042, 2.906, 22.633], [-3.96, 7.92, 22.628], [-2.964, 4.926, 22.629], [-3.949, 2.895, 24.663], [1.062, 7.946, 24.581], [-0.001, 0.895, 24.684], [-2.978, 9.953, 24.671], [-1.932, 6.925, 24.715], [-0.977, 3.891, 24.68], [2.062, 4.947, 24.648], [-4.976, 5.918, 24.696]]}}], "notes_on_the_results": {"notes": ["in cell 1 the two interfaces together are rich in the semiconductor's anions, as the search could choose among a face's endings and add atoms; a real contact with fewer to draw on could have another barrier", "the search could add or remove atoms at the chemical potentials given, as if from a reservoir, and the interface energy includes what that gained; had the two crystals been their only source, with pure elements left over or the alloy's proportions shifted, the same cells would give 0.73 J/m², or less if those elements reacted in turn", "along (001) this ordered alloy is a stack of pure planes, and the search tried only three of each face's four endings, so which parent compound's layer meets the contact, and a surplus of up to a plane, may come from that limit or from only a slight preference"]}, "run_times": ["structure search with the learned potential PET-MAD (160 atoms): 767 s on 16 vCPUs (AMD EPYC).", "r²SCAN relaxation in our DFT code (160 atoms): 890 s on 16 vCPUs (Intel Xeon).", "r²SCAN single point in our DFT code (160 atoms): 965 s on 60 vCPUs (AMD EPYC)."]}